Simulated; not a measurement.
{"formula": "Hg3Se2Cl2", "space_group": "I2_13", "property": "point defect", "of": {"defect": "interstitial Hg"}, "method": {"name": "r²SCAN+rVV10 supercell at one k-point, searched from several starting structures in PBEsol, corrected for its size, and set against HSE06's band edges", "program": "VASP 6.6.1, with our DFT code for the band edges and the permittivity, and pydefect 0.10.1 for the correction"}, "notes": ["Charges from +2 to 0 were calculated, in a supercell of 56 atoms whose images lie 12.8 Å apart. There, at one mean-value k-point, away from Γ, VASP relaxed eight defect structures with PBEsol, and then, with r²SCAN+rVV10, the best at each charge that the defect held. A relaxation stops, often at its first step in the second functional, once it is predicted to gain under 4 meV more in the first or 8 meV in the second, and that gain is counted. One that runs out of steps may have up to 50 meV left. The size correction (after Kumagai and Oba) uses a static permittivity of 14.2.", "The remaining notes are on the crystal's structure and ground state.", "The gap in r²SCAN+rVV10 is typically 20 to 30% too narrow, by our tests."], "caution": "Some of these results are doubtful; see the notes after them.", "structure": {"cell": {"a": 9.058}, "sites": [["Hg", "12b", 0.3084, 0, 0.25], ["Se", "8a", 0.2768, 0.2768, 0.2768], ["Cl", "8a", 0.0189, 0.0189, 0.0189]], "relaxed_in": "r²SCAN+rVV10", "starting_structure": "a measured one from the Crystallography Open Database"}, "values": {"host_band_gap_eV": 2.89, "stable_charges": [2, 0], "further_charges_may_be_stable": true, "transition_levels": [{"charges": "+2/0", "above_valence_band_eV": 2.06, "below_conduction_band_eV": 0.83}], "formation_energy_with_fermi_level_at_valence_band_top_eV": {"+2": -2.3, "+1": -0.19, "0": 1.81}, "formation_energy_with_fermi_level_in_mid_gap_eV": 0.58, "growth_for_these_energies": {"favours_the_defect": "most", "chemical_potentials_from_elements_at_0_K_eV": {"Hg": 0.0}, "in_equilibrium_with": ["elemental Hg"]}, "opposite_growth": {"chemical_potentials_from_elements_at_0_K_eV": {"Hg": -0.57}, "in_equilibrium_with": ["Cl₂ gas at 1000 K and 1 bar", "elemental Se"], "adds_to_formation_energy_eV": 0.57}, "capture_of_a_carrier": {"charge_before": 0, "captures": "hole", "zero_phonon_line_eV": 2.0, "relaxation_energy_eV": 0.67, "mean_phonon_energy_meV": 14, "huang_rhys_factor": null, "classical_barrier_to_nonradiative_capture_eV": 0.66, "emission_peak_if_radiative_eV": 1.33, "emission_width_at_300_K_eV": 0.45}}, "ground_state": {"method": "r²SCAN+rVV10", "program": "our DFT code", "energy_above_hull_meV_per_atom": 0, "magnetic_order": "none"}, "notes_on_the_results": {"notes": ["Aligned by the mean electrostatic potential, HSE06's valence-band top lies 0.39 eV below r²SCAN+rVV10's, and its conduction-band bottom 0.28 eV above r²SCAN+rVV10's, whose gap is 2.21 eV with the supercell's settings. These values leave out spin–orbit coupling, which narrows the ground state's gap by 0.02 eV. Unless it is said below, a deep level stays put while those edges move, so its depth changes by that edge's shift.", "The level (+2/0) takes more than one electron at once, but there the charge +1 lies 0.05 eV higher, so near that a negative U isn't shown.", "At a charge of +2, it has 1 Cl at 2.36 Å and 1 Se at 2.45 Å, and one Se atom has moved 0.8 Å away from it. At a charge of 0, it has 2 Se at 2.82 to 3.03 Å, 1 Cl at 2.84 Å and 2 Hg at 2.85 to 2.94 Å, and one Cl atom has moved 0.9 Å away from it.", "At a charge of 0 the defect can capture a hole from the valence-band top, which frees 2.00 eV. The atoms then move, by 27.0 amu^½ Å in mass-weighted distance, and give 0.67 eV to phonons, so the emission peaks at 1.33 eV. Of that relaxation, 0.15 eV is the correction for the cell's size, mostly for the ions' polarisation beyond it. The motion and its forces are only those within the cell. By the forces that set off that motion, the phonons' mean energy is 14 meV, and so the Huang–Rhys factor is 48. That makes the band 0.23 eV wide at half its height in the cold, and 0.45 eV at 300 K. The two states' parabolas cross 0.66 eV up, which is the classical barrier to capture without light. Any error in HSE06's gap passes into these energies. This capture is at the level (+1/0), 2.00 eV above the valence-band top and 0.88 eV below the conduction-band bottom. That isn't among the levels above, since the state at a charge of +1 misses being stable by 0.05 eV where it comes nearest. In that state, with one unpaired electron and 36% of the atoms' spin on one Hg, it has 2 Se at 2.76 Å, 2 Cl at 2.78 to 2.83 Å and 1 Hg at 2.86 Å. Stiff modes rule the phonons' mean energy, and far softer ones the atoms' motion, so that Huang–Rhys factor can't be trusted. The hole is taken from its band's edge, though by this method it first traps itself in this crystal, by perhaps 0.24 eV, which would lower the zero-phonon line by as much. In our tests in GaN, this method's emission peaks were 0.15 to 0.9 eV too low.", "No run was made at a negative charge, since the search stops where PBEsol shows no level of the defect's own for more electrons, so such a state isn't ruled out.", "Cl₂ is taken as no richer than at 1000 K and 1 bar, and all else is at 0 K. With the Fermi level less than 1.15 eV above the valence-band top its energy is below zero, so it would form until it had pushed the Fermi level back.", "Each charge's spin was chosen at a k-point that splits degenerate levels, and in PBEsol unless another came close there, so a higher one may be the true one. Only its likeliest places were calculated, so a lower one may have been missed. Only the nearest neighbours are listed, so longer bonds may be left out. HSE06 often makes so wide a gap too narrow, by a few tenths of an eV or, in the widest, by over 2 eV, so levels may lie further from one edge or both than is given, and one just inside the true gap may be missed. The edges' error also passes into the formation energies of charged states, and of those with a shallow or localised carrier."], "on_the_method": {"known_error": "This sort of defect wasn't checked systematically, but donors' levels deeper than 0.1 eV were 0.4 eV from measured ones on average, and anion vacancies' 0.6 eV; formation energies were 0.5 eV off for Schottky and Frenkel pairs, nearly all in halides, and a like calculation of neutral oxygen vacancies was 0.8 eV off."}}, "run_times": {"this_property": ["Our DFT code, r²SCAN single point, 2 runs (14 atoms): 10 s (3×3×3 k-mesh) and 23 s (5×5×5 k-mesh) on 4 vCPUs (Intel Xeon).", "Our DFT code, r²SCAN single point with band energies, 2 runs (14 atoms, 3×3×3 k-mesh): 20 s (bands at 9 k-points) and 23 s (bands at 22 k-points) on 4 vCPUs (Intel Xeon).", "Our DFT code, HSE06 single point with band energies (14 atoms, 3×3×3 k-mesh, bands at 1 k-point): 30 s on 16 vCPUs (AMD EPYC).", "Our DFT code, r²SCAN single point with band energies (14 atoms, 4×4×4 k-mesh, bands at 4 k-points): 19 s on 4 vCPUs (Intel Xeon).", "Our DFT code, r²SCAN DFPT Γ-point phonons, permittivity and Born charges with their ground state (14 atoms, 4×4×4 k-mesh, further k-points of its own for the field's response): 45 s on 16 vCPUs (AMD EPYC).", "pydefect, finite-size charge corrections, 13 runs: 2 to 3 s each on 4 vCPUs, summing to 33 s.", "Its runs, timed or not, include those on the perfect crystal, and any on an element, but not those behind its hull of competing phases."]}}